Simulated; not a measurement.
{"formula": "PuO2(SO4)", "space_group": "P2_1/c", "property": "orbital make-up of the electronic states", "method": {"name": "r²SCAN+U (U = 1 eV on Pu), with Löwdin's projections of the states", "program": "dft", "known_error": "We haven't tested it with a U on an f shell, and without a U another choice of orbitals often changes a share by 10 to 60% of itself, and typically moves a centre by 0.1 eV, or by 0.3 for an early metal's d and 0.7 for a metal's p."}, "notes": ["The DFT code projects the states on free atoms' orbitals, made orthogonal by Löwdin's method, and our own script averages over energy, so counts and shares are approximate.", "A shell's centre is the mean energy of the middle 80% of its filled states, over all its element's atoms, and its marks are the means around their 10% and 90% points. Its count includes its share of the bonds, so a formally empty shell has one too.", "What a shell has below the lowest energy that is counted, as in the 2s bands of N, O and F, is left out, so its count can be short.", "Energies are from the valence-band top, and states are counted down to −12 eV. A shell may have gaps between its marks, so its centre is a mean and needn't be a level. Weight in a distant band can pull a mark far out, and the centre too.", "The U lowers the filled states of the shell that it acts on and raises the empty ones, so these figures depend on its size.", "In reality the 5f states of Pu are much changed by spin–orbit coupling and by correlation, which are left out, so their figures are only a rough guide.", "The shares of the highest filled and the lowest empty state are means over any states that are degenerate with them. Those within 0.3 eV can differ, since a flatter band nearby can outweigh that state.", "The rest of the states lies in shells that aren't named, such as most elements' outer s, or in no orbital, as between the atoms. Most metals' empty p shells aren't projected on, so their neighbours' counts and shares take in part of that weight.", "The d shell of Pu is wide enough to take in part of the neighbours' states, so its weight in the filled states can be too high.", "The remaining notes are on the crystal's structure and ground state.", "r²SCAN+U can choose the wrong magnetic order, or give one to a crystal that really has none."], "caution": "The crystal's structure or ground state is in some doubt; see the notes after the results.", "structure": {"cell": {"a": 6.714, "b": 7.124, "c": 11.431, "beta": 106.39}, "sites": [["Pu", "4e", 0.1864, 0.208, 0.3286], ["S", "4e", 0.2747, 0.5527, 0.1086], ["O", "4e", 0.0683, 0.4678, 0.7268], ["O", "4e", 0.1254, 0.7021, 0.1145], ["O", "4e", 0.3045, 0.1214, 0.9311], ["O", "4e", 0.2183, 0.1244, 0.6586], ["O", "4e", 0.2674, -0.0238, 0.4794], ["O", "4e", 0.4851, 0.6088, 0.1792]], "relaxed_in": "r²SCAN+U (U = 1 eV on Pu)", "starting_structure": "a guess, made by putting other elements into another crystal's structure, and relaxing or resizing it with learned potentials"}, "values": {"filled_shells": {"Pu 6d": {"electrons_per_atom": 1.5, "centre_eV": -3.85, "lower_mark_eV": -7.2, "upper_mark_eV": -2.1}, "Pu 5f": {"electrons_per_atom": 4.8, "centre_eV": -1.8, "lower_mark_eV": -3.4, "upper_mark_eV": -0.6}, "S 3p": {"electrons_per_atom": 1.2, "centre_eV": -5.98, "lower_mark_eV": -6.5, "upper_mark_eV": -3.4}, "O 2p": {"electrons_per_atom": 4.6, "centre_eV": -2.71, "lower_mark_eV": -6.3, "upper_mark_eV": -0.3}}, "shares_within_0.3_eV_of_the_valence_band_top_percent": {"O 2p": 92, "Pu 5f": 6, "Pu 6d": 1, "the rest": 2}, "shares_within_0.3_eV_of_the_conduction_band_bottom_percent": {"Pu 5f": 92, "O 2p": 6, "the rest": 2}, "shares_of_the_highest_filled_state_percent": {"O 2p": 94, "Pu 5f": 5, "the rest": 1}, "shares_of_the_lowest_empty_state_percent": {"Pu 5f": 95, "O 2p": 2, "S 3p": 1, "the rest": 2}, "other_spins_edge_below_the_valence_band_top_eV": 0.01, "other_spins_edge_above_the_conduction_band_bottom_eV": 0.29, "top_and_bottom_have_opposite_spins": false}, "ground_state": {"method": "r²SCAN+U", "program": "dft", "energy_above_hull_meV_per_atom": 0, "magnetic_order": "ferromagnetic", "kind_of_order_is_decided_in_this_method": false}, "notes_on_the_results": {"notes": ["The remaining notes are on the crystal's structure and ground state.", "The crystal's relaxation moved far from the starting structure.", "The ground state's moments on plutonium are the spins alone, without the orbital moments that spin–orbit coupling brings. The real moments on plutonium, and their order, may be quite different, or they may vanish.", "The magnetic order is undecided, since the lowest states are too close to rank with confidence.", "The gap depends on the order: in r²SCAN+U and on the same k-points, another state, with opposed spins and no net moment, has a gap that is 0.06 eV wider.", "The electrons with a U may settle in several states, and this is the lowest that a search found in this cell."]}, "run_times": {"this_property": ["r²SCAN+U single point with density of states (32 atoms, 48 k-points, 360-point k-mesh for the density of states, spin-polarised): 3.9 min on 16 vCPUs (Intel Xeon)."]}}